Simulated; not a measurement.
{"step": "AlH(CH3)2* + RuF5* → AlH(CH3)2F* + RuF4*", "face": "RuAl(110)", "about": "Part of a network of reactions for the thermal atomic layer deposition of RuAl on itself. The slab was cut from the crystal at rev-vdW-DF2's lattice (a = 2.993 Å), and is 6.3 Å thick, with its lowest 50% of atoms held and Al and Ru outermost. In rev-vdW-DF2 its surface energy is 42% above that of the lowest face that was tried, (100), at chemical potentials midway between those of the film's equilibria with its two neighbouring solids. In rev-vdW-DF2's tests of this slab with Cl, CO and an adatom, a finer k-mesh than the energies' moved an energy of adsorption by up to 0.007 eV (0.4%), a wider cell (where the site was the same) by 0.01 eV (0.6%), and more held layers by 0.05 eV (2.7%), where the percentages are of those energies' mean size. The clean slab has no moment in rev-vdW-DF2, but r²SCAN+rVV10 has a magnetic state that is 1 meV an atom lower, which isn't used.", "method": "Plane-wave PAW DFT in our DFT code. rev-vdW-DF2 made the structures and vibrations, from starts that learned potentials proposed, and r²SCAN+rVV10, optB88-vdW and RPBE are single points on those structures. optB88-vdW is close kin to rev-vdW-DF2, so their agreement shows little, and RPBE has no dispersion, so it binds large fragments too weakly. A star marks what is adsorbed. Each fragment is alone in its cell on a clean face, where a film that grows is crowded and rough. Energies are electronic, with no zero-point energy unless they say so. The slab is Al32Ru32, with its lowest 32 atoms held, in a cell of 1.01 nm² by 25 Å, with a dipole correction. Its k-mesh is 2×2 shifted for structures and 3×3 for energies, which are extrapolated from a Gaussian smearing of 0.2 eV. Each energy had a search for lower electronic states. rev-vdW-DF2's also tested for a magnet, and the other methods have spin only where it found one. Wavenumbers are with the slab held still, so by the reduced mass the stretch of a bond to one of its atoms is too low, by up to about half where that atom is much the lighter. Reactants and products are each at their lowest found, and apart, from runs that aren't among those timed here. For a metal complex that any cycle doses, a whole silane, H2, O2, O3 and N2O, that is only among the forms in which it lands from the gas. Atoms count as bonded within 1.22 times the sum of their covalent radii plus 0.1 Å, and hollows of different stacking aren't told apart.", "search": "The learned potential PET-MAD began 36 scans and 80 guesses with the bonds half made, and refined the lowest. Another learned potential climbed from 32 copies of the lowest tops. DFT tried 1 of the lowest paths, and a lower one may exist. Moves between sites and conformers are taken to be faster than the step. One calculator jumped between all these structures, which is the likely cause of any warning on its trajectory's energy.", "known_errors": ["Against 15 barriers of small molecules on Ru, Rh, Ir and NiAl, derived from measurements (three are those of functionals that match molecular beams, one of them RPBE), the mean absolute error was 0.41 eV (46% of the mean size) in rev-vdW-DF2, 0.50 (55%) in r²SCAN+rVV10, 0.35 (39%) in optB88-vdW and 0.16 (18%) in RPBE. On average rev-vdW-DF2 put the 7 from the gas 0.56 eV (77%) too low, the 5 splittings on the surface 0.29 eV (31%) too low and the 3 recombinations 0.28 eV (22%) too high. In rev-vdW-DF2, 29 differences between them of over 0.2 eV (0.87 on average) were 58% off, and 86% had the right sign. So rev-vdW-DF2 missed our pass mark (0.2 eV and 25%, with differences under 50% off and 85% right in sign). RPBE met it. Trends between faces are barely tested. No measured case had a halogen, a precursor or a large ligand, or was on Mo or a silicide.", "In all 26 whole reactions that were checked against tabulated enthalpies (of metal halides, carbonyls and RuO₄), all four methods put the way from the gaseous precursor to the film too far uphill, by a mean 1.6 to 1.9 eV a molecule (47% to 57% of the mean size). Their spread doesn't show this error, and how it's shared among the steps is unknown.", "A random 162 steps were searched again on PET-MAD alone, about three times as hard and from another seed. In rev-vdW-DF2 its top was over 0.1 eV lower (about 14% of a typical barrier) in 24, and that much higher in 11. Only 10 of the lower ones were converged saddles that lead to the products, and those were at most 0.5 eV lower.", "As a test of the program alone, VASP made r²SCAN+rVV10 single points on the same structures for 1099 steps of smaller fragments without spin. Its barriers differed from our DFT code's by a mean 0.004 eV (0.6% of their mean size), and by at most 0.03."], "outcome": "On the lowest proposed path DFT couldn't converge this step's saddle, so the barrier is only an estimate, which may be too high or too low. The top is no stationary point: DFT relaxed it with its reacting coordinates held where PET-MAD's path was highest, and with springs on any other bond within the adsorbate that was about to part. Its distances from the slab were held too, as a first relaxation slid away from that point or was otherwise unsound. ", "reaction_energy_eV": {"rev-vdW-DF2": -1.01, "r²SCAN+rVV10": -0.99, "optB88-vdW": -1.08, "RPBE": -0.89, "range": "0.19 eV, 19% of their mean size (0.09 eV without RPBE)", "signs": "agree"}, "in_rev-vdW-DF2": {"apart": {"AlH(CH3)2*": "Al to 1 Al and 2 Ru; C to 1 Ru; H to 1 Ru", "RuF5*": "Ru to 2 Al and 1 Ru; F to 1 Al (×4)", "AlH(CH3)2F*": "Al to 1 Al and 2 Ru; C to 1 Ru; F to 1 Al; H to 1 Al and 2 Ru", "RuF4*": "Ru to 4 Al and 1 Ru; F to 1 Al (×4)"}, "at_the_top": {"bonds_to_the_slab_Å": {"Al1–Ru(s)": [2.52, 2.81], "Al1–Al(s)": [2.7], "H10–Ru(s)": [1.68], "Ru11–Al(s)": [2.48], "Ru11–Ru(s)": [2.5, 2.74], "F12–Al(s)": [1.82], "F13–Ru(s)": [2.21], "F15–Al(s)": [1.91], "F16–Ru(s)": [2.12]}, "own_bonds_Å": {"Al1–C2": 1.97, "Al1–C6": 2.02, "Al1–H10": 1.89, "Ru11–F12": 2.22, "Ru11–F13": 2.0, "Ru11–F14": 1.91, "Ru11–F15": 2.15, "Ru11–F16": 1.99}, "bader_charge_e": -1.94, "bader_charges_e": {"Al1": 2.11, "C2": -0.73, "C6": -0.71, "Ru11": 1.06, "F12": -0.81, "F13": -0.62, "F14": -0.56, "F15": -0.78, "F16": -0.59}, "work_function_eV": {"clean": 4.91, "with_it": 5.93}, "d_band_centre_of_the_bonded_atoms_when_clean_eV": -0.83, "largest_move_of_a_slab_atom_Å": 0.22, "wavenumbers_cm-1": "89i 25i 42 66 72 79 88 113 127 131 151 161 167 179 181 189 193 233 248 268 284 320 342 372 401 476 489 492 530 572 587 601 637 684 862 1148 1162 1322 1353 1369 1398 1724 2722 2908 2912 2987 2994 3054", "structure_Å": "Al1 0.00 0.00 2.13; C2 -0.43 1.43 3.41; H3 -0.89 2.34 3.02; H4 0.46 1.70 3.99; H5 -1.16 0.98 4.10; C6 1.35 -1.34 2.81; H7 1.69 -2.15 2.12; H8 2.25 -0.85 3.22; H9 0.84 -1.87 3.64; H10 -1.52 -1.02 1.65; Ru11 -0.83 -5.97 1.98; F12 -0.74 -3.76 1.82; F13 1.16 -6.02 2.09; F14 -1.18 -5.53 3.81; F15 -2.94 -5.66 1.67; F16 -0.94 -7.94 2.23; Al(s) 1.44 -0.71 -0.04; Ru(s) -1.22 -0.69 0.03; Ru(s) 0.61 1.74 0.00; Al(s) -2.15 -5.52 -0.06; Ru(s) 0.63 -5.55 -0.01; Ru(s) -1.14 -7.95 0.12; Al(s) -0.43 -3.09 0.16"}}, "notes_on_the_results": {"doubts": ["RuF4* has a moment, but r²SCAN+rVV10 would make the whole slab a magnet. So that method ran without spin, and its energy includes rev-vdW-DF2's change with spin, of -0.00 eV."]}, "run_times": ["a search for a fragment's poses with the learned potential PET-MAD (74 atoms): 689 s on 16 vCPUs (AMD EPYC).", "a search for a step's saddles with the learned potential PET-MAD (80 atoms): 2,312 s on 16 vCPUs (AMD EPYC).", "rev-vdW-DF2 search for a saddle and its ends in our DFT code, with the learned potential PET-MAD choosing the steps (80 atoms): 1,747 s on 16 vCPUs (AMD EPYC).", "rev-vdW-DF2 relaxation of a slab in our DFT code (64 atoms): 22 s on 16 vCPUs (AMD EPYC).", "rev-vdW-DF2 single point on a slab in our DFT code, with a search for lower electronic states, 3 runs (64 to 80 atoms): 15 to 615 s each on 16 vCPUs (AMD EPYC, Intel Xeon).", "r²SCAN+rVV10 single point on a slab in our DFT code, with a search for lower electronic states, 2 runs (64 to 80 atoms): 115 to 202 s each on 16 vCPUs (AMD EPYC, Intel Xeon).", "optB88-vdW single point on a slab in our DFT code, with a search for lower electronic states, 2 runs (64 to 80 atoms): 29 to 42 s each on 16 vCPUs (AMD EPYC).", "RPBE single point on a slab in our DFT code, with a search for lower electronic states, 2 runs (64 to 80 atoms): 24 to 38 s each on 16 vCPUs (AMD EPYC).", "searches for saddles and their ends with a learned potential, and not DFT (80 atoms): 40 s on one shared H100.", "rev-vdW-DF2 relaxation of a held top in our DFT code, with the learned potential PET-MAD choosing the steps (80 atoms): 89 s on 16 vCPUs (Intel Xeon).", "rev-vdW-DF2 force constants of an adsorbate by finite differences in our DFT code, 3 runs (80 atoms): 590 to 833 s each on 16 vCPUs (Intel Xeon)."]}